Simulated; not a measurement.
{"property": "adsorption energy", "adsorbate": "O2", "adsorbate_name": "oxygen", "adsorbate_formula": "O2", "surface": "bare TaC(100)", "series": ["Adsorption of oxidants on bare TaC(100), changing the oxidant", "Adsorption of O2 on the bare (100) faces of cubic nitrides and carbides, changing the compound"], "definition": "The energy of the slab with one adsorbate, less those of the relaxed clean slab and the free adsorbate, so that a negative one means binding. It has no zero-point, thermal or spin–orbit term.", "method": "Plane-wave PAW DFT, with a dipole correction and Gaussian smearing of 0.2 eV, extrapolated to none. r²SCAN+rVV10 relaxed the slabs at a cutoff of 570 eV with a shifted 3×3 mesh, and their energies are single points with a shifted 4×4 mesh. rev-vdW-DF2, vdW-DF2 and RPBE each relaxed the lowest structure and its references again, with no search of its own (so a looser form may be lower in it) and with the slab scaled to its own lattice, at 510 eV (570 for vdW-DF2). The free adsorbate is in a box, at Γ with 0.01 eV of smearing. The DFT code's cutoffs are the middle of a smooth edge, and its single points have its search for lower electronic states. The slab's runs have no spin, and that with the adsorbate was tested for a magnetic state.", "slab": "The slab was cut from the bulk crystal, with 4 atomic layers. The lowest 2 are held at the bulk's places. Its cell has 52 Ta and 52 C, and one adsorbate on one side, which is 0.78 per nm².", "search": "The learned potential PET-MAD with D3 and another learned potential proposed poses from 208 starts and 24 further moves. DFT took a few steps in 8 trials, and went on to relax 4. The search was for the whole molecule, and didn't look for its reactions, whose products may lie much lower. Starts were put in contact, so a barrier may lie between the gas and a structure here.", "known_errors": "Against 5 measured energies of small molecules on RuO₂, IrO₂ and TiN, r²SCAN+rVV10 failed our check. It missed them by 0.47 eV on average (41% of their mean), mostly binding too strongly. The other methods' errors in the energies were 31% in rev-vdW-DF2, 17% in vdW-DF2 and 36% in RPBE. Against the RPA on its own structures, on Cu, Ru, Mo and TiN, r²SCAN+rVV10 bound molecules more strongly by 0.42 eV on average (44%, in 38 cases), and atoms and radicals by 0.45 eV (12%, in 17). rev-vdW-DF2 did so by 21% and 13%. In 70 random cases, two searches that were at least as thorough as this one differed by over 0.05 eV in five (by up to 1.2 eV, or about 50%), and in a sixth only one of them found a minimum with the molecule whole. So a lower structure is missed in a few per cent or more. In 25 cases, 1.3 to 2 times the area moved the energy by 0.02 eV on average (1%), and 0.19 at most. On ten metallic faces two more held layers moved CO's and O's energies by 0.06 eV on average (2%), and by 0.13 at most.", "adsorption_energy_eV": {"r²SCAN+rVV10": -2.97, "rev-vdW-DF2": -2.92, "vdW-DF2": null, "RPBE": -2.23}, "why_null": {"vdW-DF2": "It didn't keep this form in that functional. It is split into 2 × O (bonded to the surface's Ta). Within the adsorbate 1 O–O bond opened. Within the slab 2 Ta–C bonds opened."}, "agreement": "The 3 functionals agree on the sign. They span 0.74 eV, or 25% of r²SCAN+rVV10's value.", "lower_product_from_another_start": {"about": "So in r²SCAN+rVV10 the whole adsorbate is at best metastable. The barrier to this wasn't calculated and may be high, and other products may lie lower.", "binding": "It is split into 2 × O (bonded to the surface's Ta). Within the adsorbate 1 O–O bond opened. Within the slab 2 Ta–C bonds opened.", "energy_from_the_same_zero_eV": {"r²SCAN+rVV10": -6.4, "rev-vdW-DF2": -6.03, "vdW-DF2": -7.04, "RPBE": -5.63}}, "log10_of_the_desorption_rate_per_s": {"about": "Only an estimate, which takes the binding energy for the barrier. Its prefactor of 1e15 per second is assumed, and could be off by two or three powers of ten. Each 0.1 eV of error in the energy is about another, and r²SCAN+rVV10 mostly binds too strongly, so the true rate is probably higher, and may lie outside the range. A reaction may come first.", "150 °C": {"r²SCAN+rVV10": -20, "range_over_the_functionals": [-20, -12]}, "300 °C": {"r²SCAN+rVV10": -11, "range_over_the_functionals": [-11, -5]}}, "in_r²SCAN+rVV10": {"geometry": {"about": "A bond here is a distance within 0.4 Å of the sum of two covalent radii, or 0.3 Å with H.", "binding": "2 of its O are each bonded to 1 Ta of the surface.", "bonds_to_the_surface": {"adsorbate O to surface Ta (which had 5 C among its neighbours)": {"ang": [2.0, 2.0], "bond_index_ICOBI": [0.81, 0.81]}}, "height_of_its_lowest_O_over_the_outermost_C_and_Ta_ang": 1.97, "its_most_changed_bonds_free_and_adsorbed_ang": {"O–O": [[1.205, 1.434]]}, "largest_move_in_the_slab_but_for_H_ang": {"Ta": 0.25}, "shortest_distance_to_its_periodic_images_ang": 10.19}, "parts_of_the_energy_eV": {"straining_the_slab": 1.18, "straining_the_adsorbate": 1.25, "joining_the_two_in_those_shapes": -5.4}, "rVV10's_term_within_the_whole_eV": -0.14, "bader_charges_e": {"net_on_the_adsorbate's_atoms": -1.15, "at_its_closest_bonds_before_and_after": {"adsorbate O": [0.0, -0.58], "surface Ta (which had 5 C among its neighbours)": [1.98, 2.24]}}, "dipole_of_the_free_adsorbate_debye": 0.0, "work_function_clean_and_covered_eV": [3.62, 4.16], "d_band_centre_of_the_clean_site_from_the_fermi_level_eV": {"Ta": 0.38}, "moments_muB": {"free_adsorbate": 2.0, "clean_slab": 0.0, "slab_with_the_adsorbate": 0.0, "of_which_on_the_adsorbate_by_hirshfeld": 0.0}, "vibrations": {"about": "Harmonic and unscaled. The slab is fixed. Modes against the surface are rough, and those under 100 cm⁻¹ aren't listed.", "free_per_cm": [1627], "adsorbed_per_cm": [806, 482, 468, 323, 285, 196], "change_of_zero_point_energy_on_adsorption_eV": 0.06}, "other_relaxed_structures": [{"binding": "2 of its O are each bonded to 1 Ta of the surface.", "closest_bonds": ["adsorbate O to surface Ta (which had 5 C among its neighbours), 1.94 Å", "adsorbate O to surface Ta (which had 5 C among its neighbours), 1.94 Å"], "energy_from_the_same_zero_eV": -2.84}], "structure": {"about": "In Å, from the slab's nearest atom, with z along the outward normal.", "cell_ang": [[11.354, 0.0, 0.0], [0.0, 11.354, 0.0], [0.0, 0.0, 24.0]], "adsorbate": ["O 1.89 -1.26 1.82", "O 0.70 -0.47 1.82"], "nearest_atoms_of_the_slab": ["Ta 0.00 0.00 0.00", "Ta 2.58 -1.73 0.00", "C 0.38 -2.23 -0.21", "C 2.20 0.50 -0.21", "C 3.02 -3.92 -0.06", "C -0.44 2.19 -0.06", "C -2.20 -0.44 -0.06", "C 4.78 -1.29 -0.06", "Ta 0.84 -4.37 -0.26", "Ta -1.78 -2.62 -0.26", "Ta 1.74 2.64 -0.26", "Ta 4.36 0.89 -0.26"]}}, "as_the_other_functionals_relaxed_it": {"rev-vdW-DF2": {"lattice_longer_by_percent": 0.2, "bond_from_its_O_to_Ta_ang": 2.02}, "RPBE": {"lattice_longer_by_percent": 0.9, "bond_from_its_O_to_Ta_ang": 2.04}}, "orbital_levels_from_the_vacuum_eV": {"about": "An empty level within 1.2 eV of the vacuum is left out.", "r²SCAN+rVV10": {"free_adsorbate": {"highest_filled": -7.38, "lowest_empty": -3.94}}}, "runs_below": "They are those on the slab with its adsorbate, and any that ran out of memory. The references' had like inputs, and are left out with their warnings. The first steps were stopped after six on purpose, which the DFT code can call a failure.", "run_times": ["run in the DFT code that needed more memory, 7 runs: 181 to 548 s each on 8 vCPUs (AMD EPYC, Intel Xeon).", "relaxations with a learned potential, and not DFT (106 atoms): 27 s on one shared H100.", "search for poses with the learned potential PET-MAD-S 1.6.0 and D3 (106 atoms): 282 s on 16 vCPUs (Intel Xeon).", "run in the DFT code that needed more memory, 5 runs: 381 to 1,145 s each on 16 vCPUs (AMD EPYC, Intel Xeon).", "r²SCAN+rVV10 first steps from several poses in the DFT code, 3 runs (106 atoms): 533 to 1,539 s each on 32 vCPUs (AMD EPYC).", "r²SCAN+rVV10 relaxation (106 atoms): 302 s on 32 vCPUs (AMD EPYC).", "r²SCAN+rVV10 forces at displaced structures, for vibrations, in the DFT code (106 atoms): 1,481 s on 16 vCPUs (AMD EPYC).", "r²SCAN+rVV10 single point (106 atoms): 3,759 s on 32 vCPUs (Intel Xeon).", "r²SCAN+rVV10 single point, 2 runs (106 atoms): 418 to 1,147 s each on 16 vCPUs (AMD EPYC, Intel Xeon).", "rev-vdW-DF2 relaxation, 2 runs (106 atoms): 495 to 739 s each on 8 vCPUs (Intel Xeon).", "rev-vdW-DF2 single point, 2 runs (106 atoms): 204 to 498 s each on 16 vCPUs (Intel Xeon).", "vdW-DF2 relaxation, 2 runs (106 atoms): 539 to 658 s each on 16 vCPUs (Intel Xeon).", "vdW-DF2 single point, 2 runs (106 atoms): 378 to 557 s each on 16 vCPUs (Intel Xeon).", "RPBE relaxation, 2 runs (106 atoms): 1,001 to 1,180 s each on 8 vCPUs (Intel Xeon).", "RPBE single point, 2 runs (106 atoms): 254 to 474 s each on 16 vCPUs (Intel Xeon)."]}